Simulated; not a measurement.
{"formula": "Ni2GaAs", "space_group": "P2_1/c", "property": "orbital make-up of the electronic states", "method": {"name": "r²SCAN, with Löwdin's projections of the states", "program": "our DFT code", "known_error": "In our tests on 61 crystals, our DFT code and VASP agreed within 0.05 eV on a centre and 1 point on a share nine times in ten, but another choice of orbitals often changes a share by 10 to 60% of itself, and typically moves a centre by 0.1 eV, or by 0.3 for an early metal's d and 0.7 for a metal's p."}, "notes": ["Our DFT code projects the states on free atoms' orbitals, made orthogonal by Löwdin's method, and our own script averages over energy, so counts and shares are approximate.", "A shell's centre is the mean energy of the middle 80% of its filled states, over all its element's atoms, and its marks are the means around their 10% and 90% points. Its count includes its share of the bonds, so a formally empty shell has one too.", "Energies are from the Fermi level, and states are counted down to −12 eV, or −17 for Ga 4s, Ga 4p, As 4s and As 4p. A shell may have gaps between its marks, so its centre is a mean and needn't be a level. Weight in a distant band can pull a mark far out, and the centre too.", "Densities of states are of both spins, and are converged to about 5%, except beside narrow peaks and in dips. Those at the Fermi level are averaged over about 0.1 eV, so beside a steep edge they take in its tail.", "The rest of the states lies in shells that aren't named, such as most elements' outer s, or in no orbital, as between the atoms. Most metals' empty p shells aren't projected on, so their neighbours' counts and shares take in part of that weight."], "structure": {"cell": {"a": 7.017, "b": 5.748, "c": 5.32, "beta": 90.3}, "sites": [["Ni", "4e", 0.1088, 0.1966, 0.4934], ["Ni", "4e", 0.3624, 0.6883, 0.0048], ["Ga", "4e", 0.3801, 0.1052, 0.1947], ["As", "4e", 0.1354, 0.5759, 0.3091]], "relaxed_in": "r²SCAN", "starting_structure": "a calculated one from the Alexandria database"}, "values": {"filled_shells": {"Ni 3d": {"electrons_per_atom": 8.8, "centre_eV": -2.39, "lower_mark_eV": -4.1, "upper_mark_eV": -1.2}, "Ga 4s": {"electrons_per_atom": 1.3, "centre_eV": -6.78, "lower_mark_eV": -9.3, "upper_mark_eV": -2.9}, "Ga 4p": {"electrons_per_atom": 2.2, "centre_eV": -3.99, "lower_mark_eV": null, "upper_mark_eV": -1.1}, "As 4s": {"electrons_per_atom": 1.7, "centre_eV": -11.97, "lower_mark_eV": -13.8, "upper_mark_eV": -5.5}, "As 4p": {"electrons_per_atom": 3.6, "centre_eV": -4.72, "lower_mark_eV": -7.6, "upper_mark_eV": -1.5}}, "states_at_the_fermi_level_per_eV_per_atom": 0.31, "mean_states_per_eV_per_atom_in_ranges_from_the_fermi_level": {"−1.5 to 0 eV": 0.58, "−0.3 to 0 eV": 0.32, "0 to 0.3 eV": 0.32, "0 to 1.5 eV": 0.36}, "shares_at_the_fermi_level_percent": {"Ni 3d": 56, "As 4p": 19, "Ga 4p": 12, "Ga 4s": 4, "As 4s": 4, "the rest": 4}, "states_at_the_fermi_level_per_eV_per_atom_of_its_element": {"Ni 3d": 0.35, "Ga 4s": 0.055, "Ga 4p": 0.15, "As 4s": 0.048, "As 4p": 0.24}}, "ground_state": {"method": "r²SCAN", "program": "our DFT code", "energy_above_hull_meV_per_atom": 26, "magnetic_order": "none"}, "notes_on_the_results": {"notes": ["Part of Ga 4p lies far down, among the s bands, which pull its lower mark down to −9.6 eV, so that isn't given as a value.", "Within 1.5 eV of the Fermi level the density of states, per eV and atom and averaged over about 0.1 eV, is highest (1.47) at the lower end of that range. Within 1.5 eV of the Fermi level it is lowest (0.31) at the Fermi level."]}, "run_times": {"this_property": ["Our DFT code, r²SCAN single point with density of states (16 atoms, 210 k-points, 1,560-point k-mesh for the density of states): 81 s on 16 vCPUs (Intel Xeon)."]}}